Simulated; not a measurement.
{"formula": "SrS3", "space_group": "P-42_1m", "property": "Seebeck coefficient against doping and temperature", "of": {"carriers": "electrons"}, "method": {"name": "Boltzmann equation at a constant relaxation time, on HSE06's bands with spin–orbit coupling, as our own script fitted them to its levels and r²SCAN's", "program": "The DFT code and BoltzTraP2 26.3.1"}, "notes": ["BoltzTraP2 interpolated the bands from 208 k-points that symmetry leaves distinct, and misses further points near the edges by about 1 meV.", "Each mass is that of one parabolic band with as many electrons and the same conductivity or Seebeck coefficient.", "The values without an axis are for grains of all orientations side by side.", "While one sign of carrier conducts, the coefficient depends on how the relaxation time changes with energy, and not on its length. The second set of values has scattering in proportion to the density of states, which in doped crystals missed measurements by more, nearly always falling short, and sometimes had the wrong sign.", "Doping only moves the Fermi level in the static crystal's bands, which is crude at 10²¹ per cm³. Phonon drag and polarons are left out, and whether the crystal can be so doped or so heated isn't calculated.", "The remaining notes are on the crystal's structure and ground state.", "The gap in r²SCAN is typically 20 to 30% too narrow, by our tests."], "caution": "Some of these results are doubtful; see the notes after them.", "structure": {"cell": {"a": 6.752, "c": 3.961}, "sites": [["Sr", "2a", 0, 0, 0], ["S", "2c", 0, 0.5, 0.1936], ["S", "4e", 0.1846, 0.6846, 0.4734]], "relaxed_in": "r²SCAN", "starting_structure": "a calculated one from the Materials Cloud three-dimensional crystals database, as copied in the data set Massive Atomic Diversity"}, "values": {"net_doping_per_cm3": [1e+18, 1e+19, 1e+20, 1e+21], "seebeck_coefficient_microvolt_per_K": {"300 K": [-502, -307, -137, -65], "600 K": [-626, -429, -245, -116], "900 K": [-705, -507, -315, -152]}, "seebeck_coefficient_with_scattering_by_density_of_states_microvolt_per_K": {"300 K": [-430, -240, -81, -13], "600 K": [-535, -338, -155, -50], "900 K": [-605, -408, -218, -86]}, "seebeck_coefficient_by_axis_microvolt_per_K": {"a": {"300 K": [-498, -303, -132, -62], "600 K": [-617, -420, -237, -110], "900 K": [-694, -497, -305, -144]}, "c": {"300 K": [-552, -360, -189, -81], "600 K": [-692, -494, -303, -144], "900 K": [-762, -564, -368, -185]}}, "conductivity_over_relaxation_time_1e18_per_ohm_m_s": {"300 K": [0.038, 0.37, 3.4, 29], "600 K": [0.033, 0.33, 3.2, 28], "900 K": [0.03, 0.3, 3.0, 27]}, "conductivity_over_relaxation_time_by_axis_1e18_per_ohm_m_s": {"a": {"300 K": [0.052, 0.52, 4.7, 36], "600 K": [0.044, 0.43, 4.1, 34], "900 K": [0.038, 0.38, 3.7, 32]}, "c": {"300 K": [0.0081, 0.081, 0.99, 16], "600 K": [0.012, 0.12, 1.3, 16], "900 K": [0.014, 0.14, 1.5, 17]}}, "fermi_level_above_the_conduction_band_bottom_eV": {"300 K": [-0.08, -0.02, 0.06, 0.24], "600 K": [-0.23, -0.11, 0.02, 0.22], "900 K": [-0.41, -0.23, -0.05, 0.19]}, "conductivity_mass_in_electron_masses": {"300 K": [0.75, 0.76, 0.82, 0.97], "600 K": [0.85, 0.86, 0.88, 1.0], "900 K": [0.93, 0.94, 0.95, 1.0]}, "seebeck_mass_in_electron_masses": {"300 K": [1.1, 1.1, 1.2, 2.2], "600 K": [1.4, 1.4, 1.5, 2.2], "900 K": [1.7, 1.7, 1.8, 2.1]}, "highest_power_factor_over_relaxation_time_1e10_W_per_m_K2_s": {"300 K": 12, "600 K": 38, "900 K": 63}, "doping_at_that_power_factor_per_cm3": {"300 K": 1e+21, "600 K": 1e+21, "900 K": 1e+21}, "seebeck_coefficient_at_that_power_factor_microvolt_per_K": {"300 K": -65, "600 K": -116, "900 K": -152}, "with_a_coefficient_of_at_least_100_microvolt_per_K": {"highest_power_factor_over_relaxation_time_1e10_W_per_m_K2_s": {"300 K": 7.5}, "doping_at_that_power_factor_per_cm3": {"300 K": 2e+20}, "seebeck_coefficient_at_that_power_factor_microvolt_per_K": {"300 K": -100}}, "gap_of_these_bands_eV": 2.58}, "ground_state": {"method": "r²SCAN", "program": "dft", "energy_above_hull_meV_per_atom": 40, "magnetic_order": "none"}, "notes_on_the_results": {"notes": ["The bands are r²SCAN's, corrected by a fit to HSE06's own levels at 50 k-points. Near the edges the fit misses a point that is left out of it by about 2 meV, on average.", "The bands have a gap of 2.58 eV, against a gap of 1.86 eV in r²SCAN with spin–orbit coupling.", "Within 0.3 eV of their bottom, the conduction bands have minima at Γ (one valley) and at Γ (one valley, 0.13 eV higher).", "The highest power factor is sought among the dopings of 10¹⁷ to 10²¹ per cm³ that give the coefficient the carriers' own sign, and leave the Fermi level within 0.5 eV of the gap. At 300, 600 and 900 K it is still rising at one of those limits. At 300 K its coefficient is under 100 μV/K in size, so the carriers' own conduction of heat would leave a poor thermoelectric.", "The remaining notes are on the crystal's structure and ground state.", "Another structure of this formula, one from the Materials Project in space group Aea2, lies 7 meV per atom below the crystal."], "on_the_method": {"known_error": "In our only tests with gaps over 1 eV in r²SCAN, on three oxides and TiCoSb, whose gaps reach 2.2 eV, it fell short of all 14 measured coefficients, typically by a third."}}, "run_times": {"this_property": ["r²SCAN+SOC single point with band energies, 4 runs (8 atoms, 48 k-points): from 9 s (bands at 22 k-points) to 28 s (bands at 123 k-points) on 16 vCPUs (AMD EPYC), summing to 63 s.", "r²SCAN+SOC single point with band energies (8 atoms, 48 k-points, bands at 9 k-points): 17 s on 4 vCPUs (AMD EPYC).", "Gaussian-process model of a hybrid's correction to the bands, 3 runs: 1 to 2 s each on 4 vCPUs (AMD EPYC), summing to 5 s.", "HSE06+SOC single point with band energies, 2 runs (8 atoms, 45 k-points, light settings): 2.2 min (bands at 23 k-points) and 2.2 min (bands at 18 k-points) on 16 vCPUs (AMD EPYC).", "BoltzTraP2, band interpolation and Boltzmann transport (8 atoms, 14 bands, 208 irreducible k-points): 6 s on 4 vCPUs (AMD EPYC).", "BoltzTraP2, band interpolation and search for valleys (8 atoms, 14 bands, 208 irreducible k-points): 3 s on 4 vCPUs (AMD EPYC).", "Together these used 89 vCPU-minutes."]}}